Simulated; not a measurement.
{"material": "amorphous SiO₂/largely crystalline HfO₂ with an oxide layer of 50% Ga and 50% Zr", "family": "dipole layers between amorphous silica and largely crystalline hafnia", "design": {"dopant": "Zr", "codopant": "Ga", "share": 50}, "added_cations_1e14_per_cm2": {"Ga": 3.63, "Zr": 3.63}, "method": "Learned potentials made this structure. NEP89 quenched the two films, and PET-MAD relaxed them, and then, with every mass set to 25 u, melted the middle of the stack at 5000 K, held it at 3200 K for 4.5 ps, cooled it to 1400 K in 9 ps and then to 100 K, and relaxed it. r²SCAN at 500 eV (PAW, Γ point, dipole correction) then relaxed it for up to 12 steps, towards 0.12 eV/Å. Atoms tagged 0 stayed where the potentials put them, and those tagged 2 moved as one body. The undoped stacks' and crystalline oxides' values were calculated beforehand in the DFT code, with the same PAW files. A threshold shift is the vacuum step of a blank, which is the same stack with a layer of HfO₂, less this stack's.", "check_against_measurements": "This method missed its check: for six elements, differences between mean shifts were 0.32 V off, where 0.25 was allowed and predicting no change gives 0.44. That supports a large change's direction, and not its size. The other quantities are unchecked. No measured shift was compared for Ga. No measured shift was compared for Zr.", "limits": "There is no silicon channel, gate metal or fixed charge, and the layer was put at the interface by hand. The potentials have no explicit long-range electrostatics. PET-MAD's energies favour large dipoles more than r²SCAN's do, so it probably exaggerates differences between layers. The slab's free faces can set its gap. The melt's height is fixed by an assumed volume for each oxide, which the added thickness mostly repeats.", "note": "This is one small glass. Its step scatters from glass to glass by 0.6 to 1.2 V, depending on the layer, so only the mean of many is a prediction. A state's shares are as the DFT code divides it among the atoms, and another division would give other shares.", "zero_of_the_shifts": "The blank only adds HfO₂ to HfO₂, which should shift nothing, yet its vacuum step lies 0.26 ± 0.05 V from that of the stack with no layer, for an unknown cause. So the zero of these shifts is unsure by about that much, and those from the blank were mostly more negative than the measured ones.", "threshold_shift_of_all_cells_V": {"mean": 0.006, "standard_error": 0.062, "cells": 125, "mean_from_the_stack_with_no_layer": 0.278}, "r2SCAN": {"vacuum_step_hafnia_less_silica_eV": -0.648, "slab_gap_eV": 3.845, "highest_filled_state_shares": {"O": 0.95, "Si": 0.0, "Hf": 0.05, "Zr": 0.0, "Ga": 0.0}, "lowest_empty_state_shares": {"O": 0.51, "Si": 0.01, "Hf": 0.2, "Zr": 0.19, "Ga": 0.1}, "threshold_shift_V": -1.012, "largest_force_left_eV_per_angstrom": 0.117, "dopants": {"Ga": {"effective_coordination_number": 4.16, "oxygen_bond_angstrom": 1.869, "share_of_its_oxygens_on_Si": 0.12, "share_of_its_oxygens_on_Hf": 0.76}, "Zr": {"effective_coordination_number": 4.72, "oxygen_bond_angstrom": 2.045, "share_of_its_oxygens_on_Si": 0.21, "share_of_its_oxygens_on_Hf": 0.63}}, "Si_O_Si_bridges": 44, "oxygens_on_one_Si": 8, "O_O_bonds": 0}, "structure_from_the_learned_potentials": {"cell_angstrom": [10.5, 10.5, 29.0], "elements": "O O O O O O Si O O O O Si O Si O O O O O O Si Si O O O Si O O Si Si O O Si O O O Si Si O O O Si O Si O Si O O O O O Si Si Si O O Si Si O Si O Si O Si O O O Si O O O Si O Hf Hf O O Hf O Hf Hf O O Hf O O Hf O O O O O Hf Hf Hf O O O O O O Hf O Hf O O O Hf O Hf O Hf Hf Hf O O Hf O O O O O O Hf O O O O O O O O Hf O O O Hf Hf O O Hf Hf O O Zr O O O O O O Zr Ga O O Zr Ga Ga Zr O Ga O O O O O", "tags": "0111001010010010101010111001010000101100101101000110011100100100110111011222112211222222211111112221222212221112211111212111122211211221212221111111111111111111111111", "positions_angstrom": [[5.513, 0.102, 5.538], [9.702, 0.73, 9.884], [7.918, 7.2, 11.765], [6.762, 6.224, 9.473], [1.048, 9.253, 6.301], [4.401, 6.578, 8.426], [4.318, 3.292, 9.656], [0.268, 1.223, 5.496], [4.319, 8.363, 13.937], [9.171, 1.807, 7.483], [7.974, 6.078, 5.368], [4.157, 0.528, 11.295], [6.774, 4.021, 6.347], [9.333, 6.546, 8.11], [2.365, 4.457, 15.288], [2.059, 8.61, 8.615], [0.128, 6.988, 11.943], [5.366, 3.629, 8.428], [9.446, 6.891, 9.674], [2.837, 3.448, 8.988], [5.584, 7.385, 9.178], [8.251, 4.642, 6.147], [4.318, 4.354, 10.901], [9.245, 9.162, 11.293], [4.739, 3.375, 13.428], [6.03, 10.327, 8.552], [4.247, 4.987, 6.384], [6.521, 0.046, 10.04], [10.263, 1.562, 8.635], [2.4, 8.818, 10.168], [8.074, 7.434, 7.555], [4.642, 2.486, 6.129], [9.298, 1.867, 5.863], [9.106, 3.44, 5.425], [0.259, 0.89, 12.341], [2.879, 0.58, 6.037], [4.667, 6.849, 14.396], [1.488, 6.215, 11.426], [4.71, 0.629, 8.011], [7.489, 8.835, 5.442], [3.885, 6.558, 15.769], [4.408, 0.924, 6.421], [2.504, 7.392, 10.942], [1.629, 1.749, 12.418], [7.22, 0.104, 7.498], [4.911, 4.609, 12.404], [5.75, 8.758, 8.315], [9.016, 5.047, 7.536], [2.831, 7.26, 6.481], [1.6, 2.868, 11.264], [1.143, 9.62, 10.751], [1.318, 0.357, 6.417], [1.547, 7.996, 7.207], [1.48, 3.672, 9.863], [1.875, 5.303, 12.656], [1.219, 5.244, 10.14], [7.268, 7.373, 6.122], [4.265, 6.544, 6.804], [5.545, 7.648, 10.85], [5.257, 3.793, 6.816], [1.049, 0.831, 7.954], [6.666, 6.406, 11.101], [5.643, 7.14, 6.162], [7.098, 10.354, 5.886], [4.486, 1.848, 10.405], [3.722, 9.743, 10.368], [0.276, 7.023, 7.49], [10.319, 10.422, 11.127], [6.437, 5.096, 11.985], [0.216, 3.045, 9.106], [8.124, 0.929, 5.224], [9.376, 7.518, 11.136], [0.386, 4.89, 17.363], [0.405, 2.032, 23.345], [0.405, 7.287, 23.343], [5.658, 3.185, 23.766], [1.304, 0.288, 17.709], [7.009, 1.845, 16.962], [9.159, 8.437, 23.768], [9.156, 9.872, 22.239], [0.491, 4.622, 19.384], [9.195, 10.38, 20.071], [2.15, 8.435, 23.769], [7.405, 7.288, 23.348], [7.405, 0.783, 21.758], [3.904, 0.783, 21.756], [2.155, 4.621, 22.246], [5.656, 8.436, 23.776], [9.156, 5.994, 23.716], [6.611, 7.761, 18.482], [5.597, 5.166, 20.009], [1.4, 7.598, 16.36], [3.674, 2.858, 15.057], [4.489, 3.034, 18.215], [7.505, 5.93, 19.538], [8.785, 7.364, 19.83], [7.409, 3.509, 21.952], [3.905, 6.034, 21.761], [0.408, 6.026, 21.764], [6.348, 2.568, 19.025], [0.407, 3.5, 21.954], [3.905, 7.285, 23.348], [5.652, 0.745, 23.713], [2.154, 9.87, 22.238], [7.052, 9.197, 13.791], [0.405, 8.75, 21.945], [2.158, 5.993, 23.718], [5.657, 4.626, 22.242], [5.811, 10.004, 20.124], [5.113, 9.322, 18.292], [9.908, 9.89, 14.765], [5.655, 9.873, 22.244], [9.159, 4.623, 22.245], [8.457, 8.974, 18.796], [1.914, 9.845, 20.053], [5.728, 8.95, 16.341], [2.344, 5.855, 16.727], [3.331, 9.324, 17.218], [2.153, 3.182, 23.774], [8.56, 2.91, 16.706], [3.906, 3.508, 21.957], [9.08, 4.687, 20.031], [8.277, 8.862, 16.762], [3.74, 6.036, 19.698], [5.386, 3.071, 16.436], [9.154, 0.742, 23.712], [3.906, 8.756, 21.959], [0.405, 0.776, 21.76], [6.959, 0.854, 15.253], [10.355, 8.78, 18.099], [7.404, 6.035, 21.764], [2.342, 4.556, 20.191], [7.086, 7.274, 16.399], [9.156, 3.184, 23.771], [5.653, 5.994, 23.716], [7.396, 0.296, 18.234], [7.406, 2.039, 23.341], [1.907, 8.62, 18.408], [7.404, 8.757, 21.957], [2.154, 0.74, 23.71], [3.904, 2.035, 23.342], [10.097, 8.416, 16.022], [0.507, 2.671, 19.261], [3.811, 4.956, 17.963], [0.492, 0.738, 19.52], [4.593, 0.894, 18.051], [8.174, 0.718, 12.523], [2.906, 2.567, 17.036], [1.829, 2.524, 13.824], [5.276, 0.124, 12.412], [9.949, 4.321, 14.466], [9.244, 4.721, 16.232], [1.125, 4.295, 13.913], [7.631, 5.563, 17.482], [6.224, 6.592, 14.772], [7.098, 9.809, 11.824], [8.341, 0.09, 14.259], [6.851, 1.022, 19.917], [5.272, 9.922, 14.608], [4.307, 5.913, 13.126], [2.975, 0.665, 16.99], [1.83, 6.548, 18.75], [2.884, 0.791, 12.245], [3.903, 7.959, 19.209], [9.018, 6.756, 15.609], [3.809, 0.844, 15.208]]}, "structure_after_r2SCAN": {"cell_angstrom": [10.5, 10.5, 29.0], "elements": "O O O O O O Si O O O O Si O Si O O O O O O Si Si O O O Si O O Si Si O O Si O O O Si Si O O O Si O Si O Si O O O O O Si Si Si O O Si Si O Si O Si O Si O O O Si O O O Si O Hf Hf O O Hf O Hf Hf O O Hf O O Hf O O O O O Hf Hf Hf O O O O O O Hf O Hf O O O Hf O Hf O Hf Hf Hf O O Hf O O O O O O Hf O O O O O O O O Hf O O O Hf Hf O O Hf Hf O O Zr O O O O O O Zr Ga O O Zr Ga Ga Zr O Ga O O O O O", "tags": "0111001010010010101010111001010000101100101101000110011100100100110111011222112211222222211111112221222212221112211111212111122211211221212221111111111111111111111111", "positions_angstrom": [[5.513, 0.102, 5.538], [9.69, 0.754, 9.888], [7.883, 7.279, 11.764], [6.755, 6.251, 9.494], [1.048, 9.253, 6.301], [4.401, 6.578, 8.426], [4.314, 3.336, 9.665], [0.268, 1.223, 5.496], [4.234, 8.567, 13.916], [9.171, 1.807, 7.483], [7.974, 6.078, 5.368], [4.104, 0.6, 11.313], [6.774, 4.021, 6.347], [9.333, 6.546, 8.11], [2.194, 4.664, 15.332], [2.059, 8.61, 8.615], [0.09, 7.012, 11.925], [5.366, 3.629, 8.428], [9.417, 6.946, 9.667], [2.837, 3.448, 8.988], [5.569, 7.396, 9.186], [8.251, 4.642, 6.147], [4.304, 4.424, 10.892], [9.224, 9.217, 11.326], [4.635, 3.553, 13.463], [6.03, 10.327, 8.552], [4.247, 4.987, 6.384], [6.514, 0.042, 10.042], [10.263, 1.562, 8.635], [2.372, 8.854, 10.174], [8.074, 7.434, 7.555], [4.642, 2.486, 6.129], [9.298, 1.867, 5.863], [9.106, 3.44, 5.425], [0.243, 0.944, 12.35], [2.879, 0.58, 6.037], [4.574, 7.044, 14.359], [1.457, 6.244, 11.414], [4.71, 0.629, 8.011], [7.489, 8.835, 5.442], [3.737, 6.729, 15.691], [4.408, 0.924, 6.421], [2.472, 7.427, 10.943], [1.589, 1.843, 12.451], [7.22, 0.104, 7.498], [4.846, 4.746, 12.408], [5.75, 8.758, 8.315], [9.016, 5.047, 7.536], [2.831, 7.26, 6.481], [1.578, 2.914, 11.256], [1.108, 9.648, 10.745], [1.318, 0.357, 6.417], [1.547, 7.996, 7.207], [1.472, 3.694, 9.848], [1.832, 5.337, 12.651], [1.205, 5.27, 10.121], [7.268, 7.373, 6.122], [4.265, 6.544, 6.804], [5.494, 7.672, 10.845], [5.257, 3.793, 6.816], [1.049, 0.831, 7.954], [6.636, 6.464, 11.12], [5.643, 7.14, 6.162], [7.098, 10.354, 5.886], [4.474, 1.896, 10.411], [3.672, 9.806, 10.394], [0.276, 7.023, 7.49], [10.304, 10.469, 11.148], [6.399, 5.177, 12.03], [0.223, 3.052, 9.078], [8.124, 0.929, 5.224], [9.346, 7.576, 11.133], [0.231, 5.215, 17.405], [0.232, 2.437, 23.386], [0.233, 7.692, 23.384], [5.485, 3.59, 23.808], [1.187, 0.676, 17.792], [6.826, 2.084, 16.939], [8.987, 8.841, 23.809], [8.984, 10.277, 22.28], [0.329, 5.034, 19.438], [9.016, 10.797, 20.036], [1.978, 8.839, 23.81], [7.232, 7.693, 23.389], [7.232, 1.187, 21.8], [3.732, 1.187, 21.798], [1.983, 5.026, 22.287], [5.483, 8.841, 23.817], [8.983, 6.399, 23.758], [6.511, 8.1, 18.494], [5.447, 5.505, 20.042], [1.317, 7.871, 16.329], [3.568, 3.125, 15.106], [4.422, 3.398, 18.235], [7.357, 6.319, 19.585], [8.659, 7.751, 19.878], [7.236, 3.914, 21.993], [3.733, 6.439, 21.802], [0.236, 6.43, 21.805], [6.263, 2.873, 19.026], [0.234, 3.904, 21.995], [3.732, 7.69, 23.389], [5.48, 1.149, 23.754], [1.982, 10.274, 22.279], [6.975, 9.37, 13.857], [0.233, 9.154, 21.986], [1.986, 6.397, 23.759], [5.484, 5.03, 22.283], [5.634, 10.376, 20.169], [5.028, 9.658, 18.322], [9.822, 10.123, 14.759], [5.482, 10.278, 22.285], [8.987, 5.028, 22.286], [8.38, 9.306, 18.766], [1.744, 10.192, 20.102], [5.582, 9.202, 16.34], [2.21, 6.128, 16.736], [3.209, 9.677, 17.276], [1.981, 3.586, 23.816], [8.376, 3.166, 16.76], [3.733, 3.912, 21.998], [8.918, 5.081, 20.077], [8.175, 9.143, 16.731], [3.594, 6.387, 19.738], [5.281, 3.413, 16.436], [8.982, 1.147, 23.753], [3.734, 9.161, 22.0], [0.232, 1.18, 21.801], [6.83, 1.105, 15.213], [10.262, 9.08, 18.067], [7.232, 6.44, 21.805], [2.173, 4.958, 20.239], [6.976, 7.555, 16.403], [8.983, 3.589, 23.812], [5.481, 6.399, 23.757], [7.158, 0.511, 18.21], [7.233, 2.443, 23.382], [1.793, 8.976, 18.471], [7.232, 9.161, 21.998], [1.982, 1.144, 23.751], [3.732, 2.439, 23.383], [10.001, 8.648, 16.014], [0.363, 3.081, 19.32], [3.684, 5.295, 17.997], [0.352, 1.154, 19.574], [4.544, 1.241, 18.006], [8.138, 0.827, 12.504], [2.821, 2.89, 17.106], [1.724, 2.658, 13.845], [5.246, 0.229, 12.405], [9.834, 4.536, 14.528], [9.099, 4.972, 16.278], [0.995, 4.422, 13.944], [7.519, 5.883, 17.539], [6.118, 6.805, 14.791], [7.071, 9.898, 11.869], [8.23, 0.29, 14.293], [6.759, 1.326, 19.927], [5.138, 10.146, 14.612], [4.264, 6.098, 13.069], [2.864, 1.0, 17.044], [1.701, 6.906, 18.762], [2.856, 0.892, 12.292], [3.798, 8.302, 19.244], [8.899, 7.001, 15.622], [3.728, 1.12, 15.248]]}, "run_times": ["melt and quench of 2 cells with the learned potential PET-MAD, 64 runs (166 atoms): 2,154 to 4,766 s each on 4 vCPUs (AMD EPYC, Intel Xeon).", "r²SCAN relaxation, 128 runs (166 atoms): 99 to 749 s each on 16 vCPUs (AMD EPYC, Intel Xeon).", "HSE06 single point, 4 runs (166 atoms): 464 to 892 s each on 16 vCPUs (AMD EPYC, Intel Xeon)."]}